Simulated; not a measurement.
{"formula": "Ba2YOsO6", "space_group": "Fm-3m", "property": "infrared spectrum", "method": {"name": "r²SCAN, from the harmonic vibrations at Γ and the Born charges, with those charges from Berry phases, and with the electronic permittivity in HSE06", "program": "dft", "known_error": "In our tests of r²SCAN on 200 measured infrared and Raman lines of 41 crystals, half of the frequencies were within 1.6% and nine in ten within 7%, soft ones worst, but no intensity was compared with a measurement; none of those tests was on a magnet."}, "notes": ["In our tests HSE06's electronic permittivity was 5% below the measured one in MnO, and 7 to 25% below PBEsol+U's in four oxides.", "By symmetry, the optical modes are A1g + Eg + 2T2g, seen in Raman spectra alone; 4T1u, seen in infrared spectra alone; and T1g + T2u, seen in neither.", "Only a few kinds of bond are examined in naming a mode's motion, so it may also stretch others.", "The magnetic order has less symmetry than the atoms, and the modes are averaged over its domains, so any splitting that it causes is left out.", "The lines are at their harmonic, transverse frequencies. Stability away from Γ wasn't calculated. Intensities are areas, averaged over directions and for a mole of the formula as it's written. A relative one has the largest as 100, and is null where symmetry forbids the line. Only the main shares of the kinetic energy are given.", "The values leave out spin–orbit coupling.", "The remaining notes are on the crystal's structure and ground state.", "The magnetic orders were compared without spin–orbit coupling, which is strong on Os, and can change which is lowest.", "r²SCAN can choose the wrong magnetic order, or give one to a crystal that really has none."], "caution": "The crystal's structure or ground state is in some doubt; see the notes after the results.", "structure": {"cell": {"a": 8.372}, "sites": [["Ba", "8c", 0.25, 0.25, 0.25], ["Y", "4a", 0, 0, 0], ["Os", "4b", 0.5, 0.5, 0.5], ["O", "24e", 0.2653, 0, 0]], "relaxed_in": "r²SCAN", "starting_structure": "a calculated one from the Materials Project"}, "values": {"infrared_active_lines": 4, "strongest_line_cm-1": 560, "its_intensity_km_per_mol": 6209, "total_intensity_km_per_mol": 11552, "highest_polar_longitudinal_frequency_cm-1": 724, "lines": [{"frequency_cm-1": 66, "symmetry": "T1g", "relative_intensity": null, "raman_active": false, "kinetic_energy": "O 100%", "motion": "turns OsO₆ groups"}, {"frequency_cm-1": 102, "symmetry": "T2g", "relative_intensity": null, "raman_active": true, "kinetic_energy": "Ba 100%"}, {"frequency_cm-1": 106, "symmetry": "T1u", "relative_intensity": 13, "raman_active": false, "kinetic_energy": "Ba 57%, Os 24%"}, {"frequency_cm-1": 233, "symmetry": "T1u", "relative_intensity": 31, "raman_active": false, "kinetic_energy": "Y 79%"}, {"frequency_cm-1": 266, "symmetry": "T2u", "relative_intensity": null, "raman_active": false, "kinetic_energy": "O 100%", "motion": "bends OsO₆ groups"}, {"frequency_cm-1": 318, "symmetry": "T1u", "relative_intensity": 43, "raman_active": false, "kinetic_energy": "O 63%, Os 35%", "motion": "bends OsO₆ groups"}, {"frequency_cm-1": 356, "symmetry": "T2g", "relative_intensity": null, "raman_active": true, "kinetic_energy": "O 100%", "motion": "bends OsO₆ groups"}, {"frequency_cm-1": 560, "symmetry": "T1u", "relative_intensity": 100, "raman_active": false, "kinetic_energy": "O 95%", "motion": "stretches Os–O antisymmetrically"}, {"frequency_cm-1": 616, "symmetry": "Eg", "relative_intensity": null, "raman_active": true, "kinetic_energy": "O 100%", "motion": "stretches Os–O antisymmetrically"}, {"frequency_cm-1": 797, "symmetry": "A1g", "relative_intensity": null, "raman_active": true, "kinetic_energy": "O 100%", "motion": "stretches Os–O symmetrically"}]}, "ground_state": {"method": "r²SCAN", "program": "dft", "energy_above_hull_meV_per_atom": 0, "magnetic_order": "antiferromagnetic"}, "notes_on_the_results": {"notes": ["The Born charges, as means over directions and each element's atoms, are 2.74 for Ba, 5.18 for Y, 5.54 for Os and −2.70 for O. A line's dipole needn't follow from the mean Born charges, since their principal values run from −4.55 to −1.77 for O. A flat surface's strongest phonon polariton, at which the permittivity is −1, lies at 694 cm⁻¹.", "The remaining notes are on the crystal's structure and ground state.", "Without a U, the gap in r²SCAN of a compound with moments on an open d shell can be several times too narrow."]}, "run_times": {"this_property": ["r²SCAN finite-difference Γ-point phonons with their ground state (20 atoms, 72 k-points, spin-polarised): 2.0 min on 16 vCPUs (AMD EPYC).", "r²SCAN single point with Berry-phase polarisation, 13 runs (20 atoms, 245 k-points, spin-polarised): 9 to 62 s each on 16 vCPUs (AMD EPYC), summing to 5.7 min.", "HSE06 single point (20 atoms, 36 k-points, spin-polarised): 27 s on 16 vCPUs (AMD EPYC).", "HSE06 DFPT permittivity and Born charges with their ground state (20 atoms, 36 k-points, further k-points of its own for the field's response, spin-polarised): 3.5 min on 32 vCPUs (AMD EPYC).", "Together these used 4.1 vCPU-hours."]}}